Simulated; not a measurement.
{"formula": "I", "space_group": "Cmce", "property": "relaxed structure and ground state", "method": {"name": "vdW-DF2", "program": "VASP 6.6.1", "in_general": "The crystal is relaxed with density functional theory in VASP, a plane-wave PAW code, using vdW-DF2, a nonlocal van der Waals functional, with spin. DFT starts from a learned potential's guess (PET-MAD or PET-OMat) where that lies near the starting structure, and from the starting structure too where the guess goes far. A few collinear magnetic orders are tried wherever a moment survives, and the relaxation keeps the starting symmetry unless such an order lowers it. All this is at 0 K, for perfectly ordered crystals, without zero-point energy, spin–orbit coupling or a Hubbard U. VASP gives the energies, forces and stresses, and our own optimiser moves the atoms and the cell, with the stress corrected for the finite cutoff.", "caveats": ["Spin–orbit coupling, which is left out, may narrow this gap. In our tests on 207 iodides, pooled over methods from PBE and r²SCAN to hybrids and G₀W₀, it took 0.2 eV off the gap in the median, and up to 0.5."]}, "values": {"volume_Å3_per_atom": 47.39, "density_g_per_cm3": 4.45, "formation_energy_eV_per_atom": 0.0, "band_gap_eV": 0.83, "least_direct_gap_eV": 0.98, "magnetic_order": "none"}, "structure": {"cell": {"a": 7.801, "b": 4.855, "c": 10.01}, "sites": [["I", "8f", 0, 0.163, 0.1212]], "relaxed_in": "vdW-DF2", "starting_structure": "a measured one from the Crystallography Open Database", "before_relaxation": {"space_group": "Cmce", "cell": {"a": 7.255, "b": 4.795, "c": 9.78}, "sites": [["I", "8f", 0, 0.15, 0.117]]}}, "measured": ["Measured at an unlisted temperature: a = 7.255 Å, b = 4.795 Å and c = 9.780 Å (Harris et al., Journal of the American Chemical Society, 1928; COD 1010091). Cells that old were often given in kX units, and so may be 0.2% too short. The relaxed volume is 11.4% larger. In the measured cell, the relaxed fractional coordinates put every atom within 0.08 Å of its measured place."], "notes_on_the_results": {"notes": ["Relaxed I: space group Cmce, 4 atoms in the primitive cell, 47.39 Å³ per atom, 4.45 g/cm³", "Neighbours: I has 1 I at 2.90 Å.", "The strongest bonds, judged by their lengths, form separate I₂ groups, and the shortest contact between those is I–I at 3.54 Å.", "Formation energy: 0.000 eV per atom, from solid I₂ (space group Cmce).", "Magnetism: no moments survive from a start with parallel spins.", "Band gap (vdW-DF2): 0.83 eV, indirect, from the zone-boundary point k = (0.5, 0.5, 0.5) to a point near k = (0.97, 0.11, 0). The least direct gap is 0.98 eV, at a point near k = (0.04, 0.08, 0). Spin–orbit coupling, which is left out, may narrow this gap. In our tests on 207 iodides, pooled over methods from PBE and r²SCAN to hybrids and G₀W₀, it took 0.2 eV off the gap in the median, and up to 0.5. Here k is in the reciprocal axes of the conventional cell."]}, "run_times": {"this_calculation": ["VASP, vdW-DF2 single point (4 atoms, 32 k-points, spin-polarised, light settings): 24 s on 16 vCPUs (Intel Xeon).", "The learned potential PET-OMat, finite-difference Hessian to precondition DFT's relaxation, 2 runs (4 atoms): 9 s each on 4 vCPUs (AMD EPYC).", "VASP, vdW-DF2 relaxation, 2 runs (4 atoms): 96 s (75 k-points, 5 steps) and 96 s (96 k-points, 3 steps) on 16 vCPUs.", "VASP, vdW-DF2 single point with band energies (4 atoms, 96 k-points, bands at 192 k-points): 66 s on 16 vCPUs (AMD EPYC).", "Together these used 76 vCPU-minutes."]}}